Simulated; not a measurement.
{"guest": "I", "face": "W(100)", "about": "I in place of W, from the face inwards. That bears on whether it gathers at the face of a growing film of W, or is buried in it.", "method": "Plane-wave PAW DFT in VASP 6.6.1, with its usual datasets at 450 eV. rev-vdW-DF2 made the structures, from the proposals of the learned potential PET-MAD. RPBE, BEEF-vdW and r²SCAN+rVV10 are single points on those, with all lengths scaled to each one's own lattice. The face is an ideal one, in a small cell with no other defect, and energies are electronic unless they say otherwise. The slab is W56, 9.4 Å thick with its lowest 16 atoms held, in a cell of 0.81 nm² by 23 Å. Its k-mesh is 3×3 for structures and 4×4 shifted for energies, which are extrapolated from a Gaussian smearing of 0.2 eV, and have a dipole correction. The slab's runs have no spin, and each state was tested for a magnet from one start in rev-vdW-DF2. Against rev-vdW-DF2's, lengths are +0.8% in RPBE, +0.5% in BEEF-vdW, -0.1% in r²SCAN+rVV10. The guest is counted from HI less ½ H2, in the gas, and the atom that it replaces from solid W.", "search": "One W atom was replaced in each of 4 of its planes. At each site, PET-MAD relaxed 32 starts up to 1.5 Å off the site, and DFT the lowest one or two that stayed within 2.4 Å of it and left the other atoms on theirs. Any structure in which whole planes of the film had slid was set aside, even if lower, since these values are for the unfaulted film. The guest may be lower between the atoms, on top of the face, or where a neighbour has filled the site, none of which is sought here, and nor is any barrier.", "known_errors": ["Our check against measurements, mostly quoted ones, had only lone atoms in pure metals, with no halogen and only two on a lattice site. It added the interstitials' zero-point energies. For the deepest H's energy against the enthalpy of solution in the bulk, in 14 cases (H), rev-vdW-DF2 was off by a mean 0.11 eV (24% of their mean size), and by 21% in the changes between them, which met our mark. The first figure is 42% in RPBE, 52% in BEEF-vdW and 23% in r²SCAN+rVV10. For the face's state against the deepest, beside the enthalpy of segregation, in 15 cases (C, S, Si and H), rev-vdW-DF2 was off by a mean 0.29 eV (23% of their mean size), and by 56% in the changes between them, which missed our mark. The first figure is 25% in RPBE, 25% in BEEF-vdW and 30% in r²SCAN+rVV10. Those on a lattice site were off by 0.70 eV (50%) and 0.75 eV (79%), against measurements that we had marked beforehand as weak.", "In random samples, the differences between a case's states and tops moved by a mean 0.01 eV (1% of their mean size) and at most 0.10 eV, in 174 cases, with two more k-points each way in rev-vdW-DF2. Lone atoms' formation energies then moved by a mean 0.01 eV (1% of their mean size) and at most 0.14 eV, in 171 cases. The Bader charges' grid wasn't tested.", "Our DFT code, a second code with its own datasets, differed on the energies between states and tops by a mean 0.02 eV (1% of their mean size) and at most 0.14 eV, in 122 cases, and in r²SCAN+rVV10 by a mean 0.02 eV (1% of their mean size) and at most 0.15 eV, in 122 cases. It didn't repeat the formation energies.", "On lattice sites, a larger slab moved those differences in rev-vdW-DF2 by a mean 0.11 eV (13% of their mean size) and at most 0.53 eV, in 18 cases, and the formation energies by a mean 0.09 eV (5% of their mean size) and at most 0.59 eV, in 20 cases.", "Between the atoms, a larger slab moved those differences in rev-vdW-DF2 by a mean 0.08 eV (4% of their mean size) and at most 0.37 eV, in 9 cases, and the formation energies by a mean 0.05 eV (4% of their mean size) and at most 0.20 eV, in 9 cases.", "With three times the starts, on the same potential, 1 of 119 states and 1 of 15 tops were new or over 0.05 eV lower."], "sites": [{"site_under_the_outermost_atoms_Å": 0.0, "outcome": "No minimum was found with the guest on that site. DFT's starts ended 2 with the guest over 2.4 Å from the site."}, {"site_under_the_outermost_atoms_Å": 1.5, "outcome": "No minimum was found with the guest on that site. DFT's starts ended 1 with one of the film's atoms moved by over 1.5 Å and 1 with the guest over 2.4 Å from the site."}, {"site_under_the_outermost_atoms_Å": 3.1, "the_guest_lies": "in the site", "formation_energy_eV": {"rev-vdW-DF2": 4.52, "RPBE": 5.32, "BEEF-vdW": 4.94, "r²SCAN+rVV10": 5.16, "range": "0.80 eV, 16% of their mean size", "signs": "agree"}, "energy_over_that_at_4.6_Å_eV": {"rev-vdW-DF2": -0.63, "RPBE": -0.59, "BEEF-vdW": -0.6, "r²SCAN+rVV10": -0.62, "range": "0.04 eV, 7% of their mean size", "signs": "agree"}, "in_rev-vdW-DF2": {"move_off_the_site_Å": 0.04, "height_over_the_clean_face's_outermost_atoms_Å": -3.12, "nearest_neighbours_Å": {"W": [2.75, 2.76, 2.76, 2.76, 2.81, 2.83, 2.83, 2.89, 3.16, 3.2, 3.2, 3.23, 3.23, 3.28]}, "bader_charge_e": -0.41, "largest_move_of_a_film_atom_Å": 0.17, "it_and_its_neighbours_Å": "I 0.00 0.00 -3.12; W 2.28 0.00 -4.66; W -0.01 2.29 -4.66; W -0.01 -2.29 -4.66; W -2.29 0.00 -4.66; W -2.24 0.00 -1.42; W -0.03 -2.25 -1.40; W -0.03 2.26 -1.40; W 2.33 0.00 -1.41; W 0.00 0.00 -6.27; W 2.26 2.27 -3.04; W 2.26 -2.27 -3.04; W -2.29 2.28 -3.05; W -2.29 -2.28 -3.05; W 0.33 0.00 0.15"}}, {"site_under_the_outermost_atoms_Å": 4.6, "the_guest_lies": "in the site", "formation_energy_eV": {"rev-vdW-DF2": 5.14, "RPBE": 5.91, "BEEF-vdW": 5.54, "r²SCAN+rVV10": 5.77, "range": "0.77 eV, 14% of their mean size", "signs": "agree"}, "in_rev-vdW-DF2": {"move_off_the_site_Å": 0.05, "height_over_the_clean_face's_outermost_atoms_Å": -4.59, "nearest_neighbours_Å": {"W": [2.76, 2.78, 2.78, 2.8, 2.81, 2.81, 2.81, 2.82, 3.21, 3.21, 3.21, 3.21, 3.23, 3.23]}, "bader_charge_e": -0.42, "largest_move_of_a_film_atom_Å": 0.09, "it_and_its_neighbours_Å": "I 0.00 0.00 -4.59; W 2.26 0.00 -3.01; W 0.03 -2.29 -3.01; W 0.03 2.29 -3.01; W -2.31 0.00 -3.02; W 0.01 -2.28 -6.24; W 0.01 2.28 -6.24; W -2.29 0.00 -6.24; W 2.29 0.00 -6.24; W -0.04 0.00 -1.38; W -2.27 -2.28 -4.63; W -2.27 2.28 -4.63; W 0.01 0.00 -7.81; W 2.29 -2.28 -4.63; W 2.29 2.28 -4.63"}}], "run_times": ["rev-vdW-DF2 single points on a crystal at several volumes in VASP (1 atoms): 403 s on 16 vCPUs (AMD EPYC).", "RPBE single points on a crystal at several volumes in VASP (1 atoms): 21 s on 16 vCPUs (AMD EPYC).", "BEEF-vdW single points on a crystal at several volumes in VASP (1 atoms): 228 s on 16 vCPUs (Intel Xeon).", "r²SCAN+rVV10 single points on a crystal at several volumes in VASP (1 atoms): 94 s on 16 vCPUs (AMD EPYC).", "a search with the learned potential PET-MAD, 5 runs (56 atoms): 38 to 109 s each on 16 vCPUs (AMD EPYC, Intel Xeon).", "rev-vdW-DF2 relaxation of a slab in VASP, with the learned potential PET-MAD choosing the steps, 9 runs (56 atoms): 1,185 to 6,962 s each on 16 vCPUs (AMD EPYC, Intel Xeon).", "rev-vdW-DF2 single point on a slab in VASP, with Bader's charges by critic2, 3 runs (56 atoms): 825 to 1,448 s each on 16 vCPUs (AMD EPYC).", "RPBE, BEEF-vdW and r²SCAN+rVV10 single points on a slab in VASP, 3 runs (56 atoms): 4,913 to 6,139 s each on 16 vCPUs (AMD EPYC, Intel Xeon).", "rev-vdW-DF2 test for spin in VASP, 3 runs (56 atoms): 2,403 to 3,216 s each on 16 vCPUs (AMD EPYC).", "rev-vdW-DF2 relaxation of a molecule, and its single points in four functionals, in VASP, 2 runs (2 atoms): 132 to 291 s each on 16 vCPUs (AMD EPYC, Intel Xeon)."]}